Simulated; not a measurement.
{"formula": "Eu2NH", "space_group": "R-3m", "property": "Bader charges", "method": {"name": "r²SCAN, with Bader's analysis of the density", "program": "our DFT code", "known_error": "In our tests on over 100 crystals, our DFT code's and VASP's mean charges of an element differed by 0.01 e in the median, and by about 0.3 e at most, in perchlorates, where our DFT code's match a calculation with all the electrons."}, "notes": ["A Bader charge is not an oxidation state: in a salt it's usually smaller, and in an alloy it also counts how the atoms share the space.", "Our own script averages the atoms' charges, and gives any maximum of the density on a bond between two like atoms of a non-metal or metalloid to those atoms.", "Electrons between the atoms, as in an electride, count as an atom's unless the density has a maximum there.", "The remaining notes are on the crystal's structure and ground state.", "r²SCAN can make the volume of a compound of divalent Eu 5% too small.", "r²SCAN can choose the wrong magnetic order in a metal."], "caution": "The crystal's structure or ground state is in some doubt; see the notes after the results.", "structure": {"cell": {"a": 3.622, "c": 18.236}, "sites": [["Eu", "6c", 0, 0, 0.2578], ["N", "3a", 0, 0, 0], ["H", "3b", 0, 0, 0.5]], "relaxed_in": "r²SCAN", "starting_structure": "a calculated one, made by putting other elements into a structure from the Materials Project or the Crystallography Open Database and relaxing it with the learned potential PET-OMat"}, "values": {"mean_charges_e": {"Eu": 1.31, "N": -1.86, "H": -0.77}, "mean_basin_volumes_Å3": {"Eu": 20.4, "N": 16.4, "H": 11.8}}, "ground_state": {"method": "r²SCAN", "program": "our DFT code", "energy_above_hull_meV_per_atom": 0, "magnetic_order": "ferromagnetic"}, "notes_on_the_results": {"notes": ["The remaining notes are on the crystal's structure and ground state.", "r²SCAN puts europium's filled 4f states too high, which often closes a gap, and then makes its magnetic order unreliable. In that functional the crystal's electrons nearly fill whole bands, so the real one may well be a semiconductor."]}, "run_times": {"this_property": ["Our DFT code, r²SCAN single point with Bader charges (4 atoms, 2,916 k-points, spin-polarised): 60 s on 4 vCPUs (Intel Xeon)."]}}